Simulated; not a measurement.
{"material": "amorphous SiO₂/largely crystalline HfO₂ with an oxide layer of 50% Mo and 50% Ti", "family": "dipole layers between amorphous silica and largely crystalline hafnia", "design": {"dopant": "Mo", "codopant": "Ti", "share": 50}, "added_cations_1e14_per_cm2": {"Mo": 3.63, "Ti": 3.63}, "method": "Learned potentials made this structure. NEP89 quenched the two films, and PET-MAD relaxed them, and then, with every mass set to 25 u, melted the middle of the stack at 5000 K, held it at 3200 K for 4.5 ps, cooled it to 1400 K in 9 ps and then to 100 K, and relaxed it. r²SCAN at 500 eV (PAW, Γ point, dipole correction) then relaxed it for up to 12 steps, towards 0.12 eV/Å. Atoms tagged 0 stayed where the potentials put them, and those tagged 2 moved as one body. The undoped stacks' and crystalline oxides' values were calculated beforehand in the DFT code, with the same PAW files. A threshold shift is the vacuum step of a blank, which is the same stack with a layer of HfO₂, less this stack's.", "check_against_measurements": "This method missed its check: for six elements, differences between mean shifts were 0.32 V off, where 0.25 was allowed and predicting no change gives 0.44. That supports a large change's direction, and not its size. The other quantities are unchecked. No measured shift was compared for Mo. Measured with Ti alone, in other stacks: about +0.25 V for 1 nm of its oxide (Maeng et al., Applied Physics Letters 96, 082905, 2010).", "limits": "There is no silicon channel, gate metal or fixed charge, and the layer was put at the interface by hand. The potentials have no explicit long-range electrostatics. PET-MAD's energies favour large dipoles more than r²SCAN's do, so it probably exaggerates differences between layers. The slab's free faces can set its gap. The melt's height is fixed by an assumed volume for each oxide, which the added thickness mostly repeats.", "note": "This is one small glass. Its step scatters from glass to glass by 0.6 to 1.2 V, depending on the layer, so only the mean of many is a prediction. A state's shares are as the DFT code divides it among the atoms, and another division would give other shares.", "zero_of_the_shifts": "The blank only adds HfO₂ to HfO₂, which should shift nothing, yet its vacuum step lies 0.26 ± 0.05 V from that of the stack with no layer, for an unknown cause. So the zero of these shifts is unsure by about that much, and those from the blank were mostly more negative than the measured ones.", "threshold_shift_of_all_cells_V": {"mean": -0.268, "standard_error": 0.067, "cells": 127, "mean_from_the_stack_with_no_layer": -0.002}, "r2SCAN": {"vacuum_step_hafnia_less_silica_eV": -1.199, "slab_gap_eV": 2.444, "highest_filled_state_shares": {"O": 0.95, "Si": 0.0, "Hf": 0.05, "Ti": 0.0, "Mo": 0.0}, "lowest_empty_state_shares": {"O": 0.37, "Si": 0.0, "Hf": 0.04, "Ti": 0.01, "Mo": 0.59}, "threshold_shift_V": -0.707, "largest_force_left_eV_per_angstrom": 0.099, "dopants": {"Mo": {"effective_coordination_number": 4.02, "oxygen_bond_angstrom": 1.799, "share_of_its_oxygens_on_Si": 0.06, "share_of_its_oxygens_on_Hf": 0.5}, "Ti": {"effective_coordination_number": 4.14, "oxygen_bond_angstrom": 1.849, "share_of_its_oxygens_on_Si": 0.41, "share_of_its_oxygens_on_Hf": 0.35}}, "Si_O_Si_bridges": 44, "oxygens_on_one_Si": 8, "O_O_bonds": 0}, "structure_from_the_learned_potentials": {"cell_angstrom": [10.5, 10.5, 30.0], "elements": "O O O O O Si O Si O O O O Si O Si O Si O Si O O O O Si O Si Si Si O Si O O O Si O Si Si O Si Si O O Si O O Si O Si O O O O O O O Si Si O O O O Si O O O O O O Si O O Si O Hf O O O O Hf Hf O O Hf O O Hf O O Hf O Hf O O O O O Hf O Hf O O O O O O O Hf O O O Hf Hf Hf O O Hf O Hf Hf O O O Hf Hf Hf O O O O O O Hf Hf Hf O O Hf O O O O O O Hf O O O O Ti Ti O O Ti O O Mo Mo O O O O Mo O O O O O O Mo O O Ti", "tags": "0001011101010110011000000001011011100000001011011100110001011111101111011222212112112211212122221211222212212112211212122211112221121112111112121111111111111111111111111111", "positions_angstrom": [[1.98, 3.914, 7.983], [7.871, 2.614, 8.101], [5.545, 5.747, 6.605], [4.881, 5.648, 12.829], [4.013, 0.08, 6.025], [1.166, 0.668, 12.24], [2.44, 6.926, 11.404], [4.995, 7.065, 13.708], [9.98, 6.447, 5.223], [8.882, 2.974, 12.876], [4.756, 4.007, 8.373], [5.531, 1.247, 10.91], [0.583, 4.335, 8.713], [6.931, 9.663, 10.096], [6.271, 6.043, 11.994], [0.914, 9.46, 8.963], [7.845, 2.907, 6.486], [3.868, 8.194, 13.451], [2.196, 10.268, 9.508], [8.814, 4.104, 5.965], [8.344, 1.584, 5.651], [6.611, 7.559, 8.282], [1.002, 4.284, 5.57], [5.262, 9.753, 6.641], [1.362, 9.98, 6.449], [8.335, 0.04, 6.173], [10.143, 5.045, 6.064], [8.881, 1.269, 13.062], [5.351, 8.254, 6.018], [7.919, 3.889, 11.921], [10.056, 0.625, 12.161], [2.798, 0.661, 8.277], [1.995, 4.623, 12.634], [7.026, 0.555, 10.93], [4.19, 3.653, 10.745], [9.176, 7.733, 5.862], [5.084, 4.227, 6.803], [10.095, 8.07, 7.158], [2.203, 3.553, 6.395], [0.196, 9.522, 7.514], [6.27, 3.27, 6.235], [4.989, 9.603, 8.228], [5.037, 2.622, 11.681], [9.394, 0.018, 7.428], [8.26, 1.366, 10.222], [4.66, 4.846, 9.744], [2.123, 1.965, 6.09], [3.509, 7.488, 10.322], [7.522, 0.56, 12.5], [6.002, 5.5, 10.459], [6.756, 10.362, 6.512], [8.835, 9.25, 5.244], [3.671, 6.113, 9.416], [1.816, 8.568, 18.399], [10.26, 2.956, 8.886], [2.582, 0.539, 6.677], [6.294, 7.138, 6.735], [3.019, 8.967, 9.945], [7.734, 7.048, 6.054], [2.517, 3.512, 15.451], [8.471, 3.916, 10.41], [1.412, 5.666, 11.55], [1.388, 7.35, 14.328], [5.167, 5.371, 17.544], [1.849, 0.735, 10.759], [10.331, 5.324, 7.666], [6.464, 3.252, 12.082], [5.029, 6.7, 15.268], [8.753, 2.669, 9.417], [4.168, 2.476, 13.025], [3.7, 4.014, 5.987], [5.915, 8.701, 9.266], [5.087, 7.929, 10.442], [1.841, 7.332, 23.249], [5.339, 0.649, 24.777], [0.091, 0.962, 22.95], [5.338, 3.456, 24.714], [1.511, 4.974, 21.112], [8.842, 2.082, 23.244], [5.47, 1.039, 19.164], [1.962, 2.403, 21.141], [1.839, 0.649, 24.772], [3.256, 4.32, 20.703], [5.027, 2.536, 17.916], [5.342, 8.709, 24.723], [5.342, 7.333, 23.253], [3.396, 8.545, 16.107], [0.133, 2.052, 19.203], [3.592, 9.998, 24.348], [1.821, 7.689, 21.131], [0.093, 10.0, 24.346], [5.405, 4.732, 20.8], [3.59, 0.963, 22.956], [8.841, 5.896, 24.774], [5.336, 5.895, 24.776], [7.095, 8.741, 22.771], [2.035, 1.222, 19.525], [0.091, 6.215, 22.954], [8.919, 0.933, 19.385], [7.142, 4.8, 18.996], [1.839, 5.896, 24.77], [3.59, 6.216, 22.954], [1.837, 3.456, 24.709], [7.09, 6.217, 22.961], [2.462, 0.926, 17.5], [3.584, 3.486, 22.759], [0.088, 4.745, 24.339], [1.164, 10.234, 20.349], [0.09, 8.736, 22.768], [10.429, 3.243, 16.455], [1.65, 4.078, 17.207], [3.587, 4.746, 24.34], [5.34, 2.081, 23.247], [10.019, 7.488, 18.971], [5.362, 7.871, 20.913], [7.092, 9.999, 24.352], [5.601, 2.076, 20.923], [1.84, 2.081, 23.241], [7.324, 8.712, 20.651], [1.844, 8.707, 24.718], [8.839, 3.457, 24.713], [0.086, 3.487, 22.756], [5.587, 6.236, 19.404], [6.44, 3.742, 17.421], [0.087, 8.609, 20.686], [8.814, 2.256, 21.081], [7.089, 3.49, 22.761], [7.091, 0.967, 22.963], [8.842, 8.708, 24.726], [6.979, 10.268, 19.368], [4.52, 7.79, 18.336], [7.089, 4.746, 24.345], [7.127, 3.534, 20.654], [3.403, 8.31, 20.077], [8.875, 7.526, 21.24], [8.846, 0.65, 24.774], [0.118, 3.683, 20.594], [9.009, 9.991, 20.744], [8.902, 4.819, 20.602], [0.071, 4.814, 18.72], [3.822, 10.466, 19.737], [3.599, 8.739, 22.767], [7.569, 3.385, 15.854], [8.842, 7.335, 23.254], [7.423, 2.303, 18.842], [7.728, 5.41, 12.408], [1.479, 1.938, 13.178], [9.746, 5.056, 14.616], [4.02, 6.759, 16.831], [9.223, 3.184, 15.179], [8.987, 7.791, 13.975], [9.152, 1.358, 14.644], [2.631, 3.233, 13.671], [2.57, 3.434, 18.9], [1.247, 9.706, 15.849], [9.036, 5.942, 18.884], [0.45, 8.891, 17.234], [3.558, 6.187, 19.924], [7.367, 7.266, 19.252], [8.617, 5.776, 17.262], [0.037, 6.315, 12.195], [10.216, 6.662, 13.986], [2.454, 5.877, 16.929], [6.332, 7.486, 12.812], [9.778, 10.093, 17.96], [5.116, 0.056, 17.158], [3.484, 0.333, 14.826], [10.286, 7.575, 16.352], [3.521, 10.358, 16.483], [0.944, 5.031, 10.131], [1.655, 9.788, 12.92], [2.411, 8.89, 14.253]]}, "structure_after_r2SCAN": {"cell_angstrom": [10.5, 10.5, 30.0], "elements": "O O O O O Si O Si O O O O Si O Si O Si O Si O O O O Si O Si Si Si O Si O O O Si O Si Si O Si Si O O Si O O Si O Si O O O O O O O Si Si O O O O Si O O O O O O Si O O Si O Hf O O O O Hf Hf O O Hf O O Hf O O Hf O Hf O O O O O Hf O Hf O O O O O O O Hf O O O Hf Hf Hf O O Hf O Hf Hf O O O Hf Hf Hf O O O O O O Hf Hf Hf O O Hf O O O O O O Hf O O O O Ti Ti O O Ti O O Mo Mo O O O O Mo O O O O O O Mo O O Ti", "tags": "0001011101010110011000000001011011100000001011011100110001011111101111011222212112112211212122221211222212212112211212122211112221121112111112121111111111111111111111111111", "positions_angstrom": [[1.98, 3.914, 7.983], [7.871, 2.614, 8.101], [5.545, 5.747, 6.605], [5.016, 5.531, 12.855], [4.013, 0.08, 6.025], [1.268, 0.51, 12.229], [2.459, 6.876, 11.433], [5.168, 6.975, 13.678], [9.98, 6.447, 5.223], [8.993, 2.766, 12.843], [4.756, 4.007, 8.373], [5.64, 1.152, 10.854], [0.583, 4.335, 8.713], [7.0, 9.564, 10.052], [6.397, 5.903, 11.999], [0.914, 9.46, 8.963], [7.845, 2.907, 6.486], [4.021, 8.07, 13.419], [2.242, 10.201, 9.48], [8.814, 4.104, 5.965], [8.344, 1.584, 5.651], [6.611, 7.559, 8.282], [1.002, 4.284, 5.57], [5.262, 9.753, 6.641], [1.362, 9.98, 6.449], [8.335, 0.04, 6.173], [10.143, 5.045, 6.064], [9.008, 1.065, 12.983], [5.351, 8.254, 6.018], [7.99, 3.718, 11.974], [10.165, 0.452, 12.043], [2.798, 0.661, 8.277], [2.092, 4.485, 12.554], [7.122, 0.444, 10.878], [4.324, 3.552, 10.756], [9.176, 7.733, 5.862], [5.084, 4.227, 6.803], [10.095, 8.07, 7.158], [2.203, 3.553, 6.395], [0.196, 9.522, 7.514], [6.27, 3.27, 6.235], [4.989, 9.603, 8.228], [5.132, 2.484, 11.672], [9.394, 0.018, 7.428], [8.341, 1.261, 10.162], [4.733, 4.778, 9.778], [2.123, 1.965, 6.09], [3.529, 7.419, 10.338], [7.631, 0.39, 12.436], [6.094, 5.432, 10.457], [6.756, 10.362, 6.512], [8.835, 9.25, 5.244], [3.718, 6.023, 9.49], [1.919, 8.234, 18.338], [10.26, 2.956, 8.886], [2.582, 0.539, 6.677], [6.294, 7.138, 6.735], [3.006, 8.835, 9.82], [7.734, 7.048, 6.054], [2.677, 3.307, 15.369], [8.461, 3.805, 10.443], [1.448, 5.595, 11.571], [1.548, 7.123, 14.259], [5.39, 5.042, 17.407], [2.01, 0.623, 10.785], [10.331, 5.324, 7.666], [6.536, 3.09, 12.175], [5.297, 6.633, 15.238], [8.771, 2.612, 9.403], [4.218, 2.256, 12.97], [3.7, 4.014, 5.987], [5.904, 8.674, 9.262], [5.09, 7.914, 10.454], [2.06, 6.92, 23.146], [5.557, 0.237, 24.674], [0.309, 0.55, 22.848], [5.556, 3.044, 24.612], [1.728, 4.589, 21.039], [9.06, 1.67, 23.142], [5.663, 0.649, 19.066], [2.185, 2.019, 21.036], [2.057, 0.237, 24.669], [3.47, 3.932, 20.63], [5.216, 2.18, 17.857], [5.561, 8.297, 24.62], [5.56, 6.921, 23.151], [3.482, 8.263, 16.086], [0.321, 1.679, 19.113], [3.81, 9.585, 24.246], [2.03, 7.314, 21.029], [0.311, 9.587, 24.244], [5.617, 4.341, 20.707], [3.809, 0.551, 22.854], [9.06, 5.484, 24.672], [5.554, 5.483, 24.674], [7.313, 8.329, 22.669], [2.204, 0.822, 19.442], [0.309, 5.803, 22.852], [9.107, 0.545, 19.318], [7.332, 4.405, 18.903], [2.058, 5.483, 24.667], [3.809, 5.804, 22.852], [2.056, 3.044, 24.607], [7.308, 5.805, 22.859], [2.633, 0.601, 17.425], [3.802, 3.073, 22.657], [0.306, 4.333, 24.236], [1.31, 9.89, 20.307], [0.309, 8.324, 22.666], [10.634, 2.933, 16.415], [1.84, 3.804, 17.169], [3.805, 4.334, 24.238], [5.558, 1.669, 23.145], [10.181, 7.122, 18.84], [5.583, 7.46, 20.839], [7.31, 9.587, 24.25], [5.788, 1.672, 20.835], [2.058, 1.669, 23.138], [7.54, 8.311, 20.56], [2.062, 8.295, 24.615], [9.058, 3.045, 24.61], [0.304, 3.075, 22.653], [5.787, 5.839, 19.299], [6.62, 3.372, 17.322], [0.301, 8.214, 20.575], [9.013, 1.853, 20.989], [7.307, 3.078, 22.659], [7.309, 0.554, 22.86], [9.061, 8.296, 24.624], [7.162, 9.875, 19.31], [4.726, 7.45, 18.275], [7.307, 4.334, 24.243], [7.316, 3.122, 20.557], [3.653, 7.918, 20.054], [9.1, 7.109, 21.122], [9.064, 0.238, 24.671], [0.338, 3.306, 20.499], [9.205, 9.579, 20.653], [9.096, 4.416, 20.49], [0.296, 4.485, 18.662], [4.008, 10.064, 19.638], [3.818, 8.327, 22.664], [7.765, 3.028, 15.776], [9.06, 6.923, 23.152], [7.612, 1.906, 18.754], [7.813, 5.235, 12.469], [1.517, 1.788, 13.181], [9.916, 4.757, 14.602], [4.238, 6.477, 16.757], [9.436, 2.886, 15.132], [9.002, 7.483, 14.102], [9.343, 1.079, 14.552], [2.71, 3.083, 13.592], [2.768, 3.093, 18.82], [1.314, 9.368, 15.801], [9.214, 5.561, 18.815], [0.578, 8.486, 17.161], [3.774, 5.807, 19.841], [7.566, 6.864, 19.155], [8.817, 5.358, 17.193], [0.096, 6.175, 12.303], [10.307, 6.44, 14.129], [2.672, 5.59, 16.884], [6.475, 7.376, 12.737], [9.914, 9.685, 17.883], [5.331, -0.292, 17.061], [3.608, 0.052, 14.787], [10.487, 7.115, 16.227], [3.713, 10.051, 16.432], [0.94, 5.023, 10.134], [1.731, 9.63, 12.916], [2.505, 8.667, 14.201]]}, "run_times": ["melt and quench of 2 cells with the learned potential PET-MAD, 64 runs (172 atoms): 2,129 to 6,232 s each on 4 vCPUs (AMD EPYC, Intel Xeon).", "r²SCAN relaxation, 128 runs (172 atoms): 163 to 1,168 s each on 16 vCPUs (AMD EPYC, Intel Xeon).", "HSE06 single point, 4 runs (172 atoms): 788 to 1,011 s each on 16 vCPUs (AMD EPYC)."]}